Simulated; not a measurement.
{"material": "amorphous La₁O₁.₂₉N₀.₁₄ on monolayer MoS₂", "family": "amorphous insulators on monolayer channels", "design": {"channel": "MoS2", "host": "La", "guest": null, "share": 0.2, "nitrogen": 0.1}, "what": "one periodic stack of amorphous La₁O₁.₂₉N₀.₁₄ and monolayer MoS₂, with two interfaces", "formula": "La40Mo12H8N6O55S24", "method": "A stack is periodic, with one perfect trigonal prismatic sheet of 12 formula units between the two faces of a film of the insulator. The film was melted and quenched alone by the learned potential PET-MAD, with every mass set to 25 u, and four hydrogens on each face, which extra anions balance (two H₂O in an oxide). Restraints kept it within 21 Å, the anions apart, and each hydrogen on an anion near its face. That potential, with D3's dispersion, laid the sheet on the film and set the stack's height. Then r²SCAN+rVV10 relaxed its atoms for up to about eight steps at Γ, and r²SCAN at one other k-point lined up the sheet and the film's middle by the potentials at their atoms. The insulator's edges are medians over 6 cells of the glass alone, which PET-MAD quenched and r²SCAN relaxed. They are from PBE0 with 1/ε∞ of exact exchange, in one snapshot of PET-MAD's zero-point and 300 K vibrations. The sheet is cut from the 2H crystal, as r²SCAN+rVV10 relaxes that. Its edges are the free sheet's in HSE06, each moved as spin–orbit coupling moves r²SCAN's. The code is our DFT code, but for the crystal, the spin–orbit shifts and the glass's ε∞, which are VASP's.", "check_against_measurements": {"summary": "This method failed its check, against 20 barriers for holes by photoemission on MoS₂ and WS₂ of one or more layers. A change of insulator was 1.31 eV off (root mean square), where 0.5 was allowed and predicting no change gives 1.28. The values were 1.0 eV off, and the worst, one each of TiO₂ and ZnO, 2.5 eV. Three changes of channel on silica were 0.95 eV off, against 0.57. Six conduction edges by internal photoemission were from 0.4 eV too low to 1.4 eV too high. These figures are from before hydrogen was tethered to the anions in the melt. The channel's gap, which the barrier for electrons subtracts, is unchecked, as are the density, the permittivity and the bonds.", "properties": {}}, "caveats": ["The barriers rest on the dipoles of the film's faces, which the potential and the assumed amount of hydrogen set, and the standard errors leave that out. The potential feels no long-range field, and nothing keeps a film unpolarised. So a stack's barriers are for the film's middle, between faces whose own can differ by 2 eV. An insulator that is grown on a sheet may meet it quite differently, and its screening of the sheet's gap isn't included.", "A stack has a gap if r²SCAN gives it over 0.3 eV at its one k-point. The others are averaged in, and the mean is unsound if they are the majority.", "By our own rule, a cell is partly crystallised if its cations' strongest Bragg peak is over half a perfect crystal's. Glassy ones have 0.15 to 0.4 of it, and some lie between.", "The hybrid's gaps of these glasses can miss those of real films by about 2 eV either way. Silica's is 9.9 eV against a measured 8.9 (Afanas'ev and Stesmans, 2000).", "The quick quench leaves defects in some films, such as molecules of water, or silicon with under four anions."], "this_stack": {"electron_barrier_ev": null, "hole_barrier_ev": null, "r2scan_gap_at_one_k_point_ev": 0.071}, "mean_of_all_stacks": {"electron_barrier_ev": null, "hole_barrier_ev": null, "percent_with_a_gap": 0.0}, "partly_crystallised": false, "strongest_bragg_peak_of_the_cations": 0.288, "closest_pair_across_without_hydrogen": {"atoms": "S–N", "angstrom": 2.7}, "hydrogens_on_no_anion": 0, "oxygens_with_two_or_more_hydrogens": 0, "quench_ps": 15.3, "structure_from_learned_potential": {"lattice_angstrom": [[11.0, 0.0, 0.0], [-5.5, 9.526, 0.0], [0.0, 0.0, 24.926]], "sites_fractional": [["Mo", 0.1222, 0.652, 0.0576], ["S", 0.7913, 0.3215, 0.9958], ["S", 0.7931, 0.3203, 0.1203], ["Mo", 0.293, 0.9885, 0.0562], ["S", 0.9546, 0.6511, 0.9956], ["S", 0.9571, 0.6563, 0.1197], ["Mo", 0.1254, 0.154, 0.054], ["S", 0.7902, 0.8193, 0.994], ["S", 0.793, 0.8223, 0.1196], ["Mo", 0.2919, 0.4859, 0.0565], ["S", 0.9575, 0.1544, 0.9929], ["S", 0.9619, 0.1535, 0.1176], ["Mo", 0.4583, 0.8211, 0.0569], ["S", 0.1255, 0.4874, 0.9946], ["S", 0.1254, 0.4856, 0.1198], ["Mo", 0.4592, 0.3191, 0.0574], ["S", 0.1252, 0.9852, 0.9927], ["S", 0.1245, 0.9887, 0.1153], ["Mo", 0.6263, 0.6539, 0.0576], ["S", 0.2956, 0.322, 0.9932], ["S", 0.2895, 0.3165, 0.1178], ["Mo", 0.7936, 0.9874, 0.0563], ["S", 0.4599, 0.6534, 0.9948], ["S", 0.4588, 0.6546, 0.1192], ["Mo", 0.6251, 0.1542, 0.058], ["S", 0.2875, 0.8184, 0.9959], ["S", 0.2903, 0.8216, 0.119], ["Mo", 0.7906, 0.487, 0.0587], ["S", 0.4614, 0.1544, 0.9945], ["S", 0.4576, 0.1527, 0.1201], ["Mo", 0.9564, 0.8198, 0.056], ["S", 0.626, 0.4862, 0.9963], ["S", 0.6232, 0.4868, 0.1209], ["Mo", 0.9592, 0.3201, 0.0568], ["S", 0.6266, 0.9893, 0.9954], ["S", 0.6274, 0.988, 0.119], ["O", 0.0051, 0.762, 0.5524], ["O", 0.9, 0.1837, 0.2384], ["O", 0.4192, 0.1046, 0.8448], ["La", 0.8072, 0.2926, 0.7507], ["O", 0.4368, 0.6319, 0.5158], ["La", 0.8871, 0.9854, 0.3742], ["O", 0.6761, 0.4172, 0.7803], ["O", 0.8533, 0.3872, 0.3506], ["O", 0.7747, 0.545, 0.2706], ["O", 0.4778, 0.6226, 0.3247], ["O", 0.371, 0.3172, 0.7502], ["O", 0.7495, 0.7959, 0.5588], ["O", 0.8126, 0.933, 0.6845], ["La", 0.841, 0.5702, 0.8454], ["O", 0.3594, 0.8566, 0.5114], ["La", 0.9695, 0.7648, 0.2834], ["La", 0.3807, 0.0429, 0.2705], ["La", 0.1741, 0.2037, 0.5223], ["O", 0.7347, 0.0897, 0.5695], ["La", 0.9289, 0.1578, 0.6451], ["La", 0.1979, 0.8272, 0.399], ["N", 0.4775, 0.9388, 0.641], ["La", 0.1247, 0.2257, 0.2553], ["La", 0.1076, 0.7074, 0.7381], ["La", 0.5423, 0.4804, 0.2812], ["O", 0.357, 0.3658, 0.5877], ["La", 0.2881, 0.6471, 0.2911], ["O", 0.097, 0.1808, 0.3471], ["La", 0.8644, 0.2251, 0.497], ["O", 0.0642, 0.0609, 0.6041], ["O", 0.4074, 0.0602, 0.3756], ["O", 0.2184, 0.0539, 0.4582], ["La", 0.1762, 0.3982, 0.7661], ["O", 0.1716, 0.6329, 0.5856], ["O", 0.953, 0.0563, 0.4816], ["La", 0.5953, 0.4956, 0.7126], ["La", 0.9137, 0.8308, 0.4877], ["La", 0.2405, 0.8695, 0.6037], ["O", 0.0662, 0.625, 0.8847], ["O", 0.3325, 0.4696, 0.2321], ["O", 0.0112, 0.6925, 0.6561], ["La", 0.6161, 0.0648, 0.8647], ["O", 0.6592, 0.2409, 0.4641], ["O", 0.0729, 0.3382, 0.553], ["La", 0.2314, 0.8608, 0.8644], ["N", 0.9527, 0.7612, 0.3891], ["O", 0.7262, 0.5464, 0.6234], ["La", 0.4298, 0.0789, 0.4853], ["La", 0.0663, 0.3833, 0.3837], ["O", 0.2236, 0.9701, 0.6882], ["O", 0.3147, 0.8473, 0.7815], ["O", 0.5438, 0.4303, 0.3765], ["N", 0.2502, 0.6354, 0.3957], ["O", 0.6781, 0.9621, 0.3417], ["La", 0.5279, 0.681, 0.8556], ["La", 0.4162, 0.0719, 0.7481], ["La", 0.6002, 0.1754, 0.6147], ["O", 0.7554, 0.9354, 0.8617], ["La", 0.7087, 0.9728, 0.2518], ["La", 0.5148, 0.8061, 0.713], ["La", 0.8916, 0.8159, 0.6298], ["La", 0.5775, 0.5456, 0.5553], ["O", 0.1557, 0.312, 0.6754], ["N", 0.4318, 0.8362, 0.8852], ["N", 0.9876, 0.7851, 0.801], ["O", 0.3598, 0.2436, 0.2895], ["La", 0.5631, 0.8484, 0.568], ["O", 0.6274, 0.5426, 0.8763], ["O", 0.8629, 0.1724, 0.4076], ["O", 0.1507, 0.9999, 0.2367], ["O", 0.5162, 0.668, 0.6356], ["N", 0.6313, 0.7112, 0.7677], ["O", 0.6897, 0.6081, 0.4701], ["La", 0.6599, 0.1524, 0.3685], ["O", 0.8405, 0.3196, 0.653], ["O", 0.3324, 0.4604, 0.8407], ["O", 0.5277, 0.2535, 0.6829], ["La", 0.2714, 0.5118, 0.6248], ["La", 0.4749, 0.5901, 0.4151], ["O", 0.2134, 0.8303, 0.3102], ["La", 0.863, 0.9131, 0.7762], ["O", 0.0083, 0.4836, 0.7731], ["O", 0.8006, 0.3139, 0.857], ["La", 0.8702, 0.3803, 0.2583], ["O", 0.9474, 0.1863, 0.753], ["O", 0.9668, 0.4762, 0.4716], ["La", 0.4513, 0.3396, 0.8416], ["O", 0.271, 0.3756, 0.4403], ["O", 0.872, 0.9114, 0.2859], ["O", 0.0673, 0.6181, 0.2354], ["O", 0.6176, 0.0565, 0.7728], ["O", 0.2837, 0.6065, 0.7125], ["O", 0.1001, 0.4172, 0.2954], ["O", 0.6317, 0.1609, 0.2747], ["O", 0.4448, 0.8605, 0.235], ["La", 0.9268, 0.5252, 0.5939], ["La", 0.7905, 0.508, 0.4141], ["La", 0.2795, 0.1936, 0.6567], ["La", 0.2131, 0.5973, 0.4943], ["O", 0.3785, 0.1155, 0.5721], ["La", 0.3138, 0.222, 0.3827], ["H", 0.0782, 0.6387, 0.1976], ["H", 0.1321, 0.9821, 0.1987], ["H", 0.4208, 0.842, 0.1974], ["H", 0.3405, 0.4858, 0.194], ["H", 0.4301, 0.8163, 0.9252], ["H", 0.8082, 0.9486, 0.8942], ["H", 0.8883, 0.3395, 0.8746], ["H", 0.0988, 0.5733, 0.9055]]}, "structure_after_r2scan": {"lattice_angstrom": [[11.0, 0.0, 0.0], [-5.5, 9.526, 0.0], [0.0, 0.0, 24.926]], "sites_fractional": [["Mo", 0.0779, 0.601, 0.0525], ["S", 0.745, 0.267, 0.9913], ["S", 0.7475, 0.2693, 0.1163], ["Mo", 0.2468, 0.9349, 0.0526], ["S", 0.9097, 0.5974, 0.9894], ["S", 0.9114, 0.6015, 0.1149], ["Mo", 0.0799, 0.1023, 0.0512], ["S", 0.7446, 0.7679, 0.9889], ["S", 0.7463, 0.7675, 0.1144], ["Mo", 0.2449, 0.4344, 0.0522], ["S", 0.913, 0.1032, 0.9893], ["S", 0.9141, 0.1004, 0.1146], ["Mo", 0.4155, 0.7718, 0.0524], ["S", 0.078, 0.4344, 0.99], ["S", 0.0794, 0.4352, 0.1154], ["Mo", 0.411, 0.2677, 0.0538], ["S", 0.0798, 0.9338, 0.9887], ["S", 0.0759, 0.9324, 0.1123], ["Mo", 0.5794, 0.6006, 0.0519], ["S", 0.2476, 0.2693, 0.9894], ["S", 0.2429, 0.2673, 0.1152], ["Mo", 0.7465, 0.9357, 0.0523], ["S", 0.4128, 0.6028, 0.9897], ["S", 0.4138, 0.6031, 0.1136], ["Mo", 0.5802, 0.1003, 0.0542], ["S", 0.2468, 0.769, 0.991], ["S", 0.2465, 0.769, 0.1149], ["Mo", 0.7442, 0.4346, 0.0531], ["S", 0.4144, 0.102, 0.9907], ["S", 0.4118, 0.1005, 0.1163], ["Mo", 0.9105, 0.7647, 0.051], ["S", 0.5767, 0.4315, 0.9905], ["S", 0.578, 0.4354, 0.1159], ["Mo", 0.913, 0.2678, 0.0532], ["S", 0.5803, 0.9372, 0.9897], ["S", 0.5829, 0.9353, 0.1157], ["O", 0.0162, 0.7766, 0.5553], ["O", 0.9128, 0.2063, 0.231], ["O", 0.4376, 0.1254, 0.8471], ["La", 0.836, 0.3011, 0.7557], ["O", 0.4507, 0.6508, 0.5199], ["La", 0.9022, 0.0028, 0.3751], ["O", 0.6892, 0.4255, 0.78], ["O", 0.8623, 0.4028, 0.3503], ["O", 0.787, 0.5677, 0.268], ["O", 0.4901, 0.6368, 0.3237], ["O", 0.3848, 0.3465, 0.7512], ["O", 0.7619, 0.8159, 0.561], ["O", 0.837, 0.9701, 0.6886], ["La", 0.8685, 0.5855, 0.8426], ["O", 0.3751, 0.8721, 0.5159], ["La", 0.9832, 0.7855, 0.283], ["La", 0.3918, 0.0548, 0.2721], ["La", 0.1936, 0.2231, 0.5234], ["O", 0.7375, 0.1096, 0.5666], ["La", 0.9423, 0.1787, 0.635], ["La", 0.2076, 0.8389, 0.3988], ["N", 0.4986, 0.9647, 0.6486], ["La", 0.1277, 0.2267, 0.2581], ["La", 0.1377, 0.7276, 0.7382], ["La", 0.5506, 0.489, 0.2827], ["O", 0.3697, 0.3847, 0.5921], ["La", 0.3003, 0.6589, 0.291], ["O", 0.1126, 0.2015, 0.3505], ["La", 0.8766, 0.2462, 0.4959], ["O", 0.0784, 0.0703, 0.6047], ["O", 0.4181, 0.0723, 0.3757], ["O", 0.2326, 0.0697, 0.461], ["La", 0.2055, 0.4206, 0.7722], ["O", 0.1904, 0.6541, 0.5911], ["O", 0.9691, 0.0796, 0.4846], ["La", 0.612, 0.5111, 0.7108], ["La", 0.9285, 0.8527, 0.4913], ["La", 0.2482, 0.8916, 0.6048], ["O", 0.0881, 0.6458, 0.8884], ["O", 0.3396, 0.4684, 0.2311], ["O", 0.0162, 0.7111, 0.661], ["La", 0.6227, 0.0733, 0.8683], ["O", 0.6704, 0.2615, 0.4622], ["O", 0.0787, 0.3507, 0.5571], ["La", 0.2361, 0.8895, 0.8655], ["N", 0.9667, 0.7839, 0.386], ["O", 0.7355, 0.5521, 0.6225], ["La", 0.4448, 0.0914, 0.4863], ["La", 0.0799, 0.4015, 0.3845], ["O", 0.2429, 0.9884, 0.6916], ["O", 0.3325, 0.8709, 0.7873], ["O", 0.5564, 0.4461, 0.3769], ["N", 0.2671, 0.6519, 0.3966], ["O", 0.6914, 0.9755, 0.341], ["La", 0.5648, 0.7026, 0.8606], ["La", 0.4418, 0.0885, 0.7478], ["La", 0.613, 0.2002, 0.6163], ["O", 0.7727, 0.9555, 0.8677], ["La", 0.7225, 0.9977, 0.2516], ["La", 0.5457, 0.83, 0.7169], ["La", 0.896, 0.8309, 0.6341], ["La", 0.5899, 0.5623, 0.5558], ["O", 0.1555, 0.3271, 0.6792], ["N", 0.4457, 0.85, 0.8946], ["N", 0.024, 0.8201, 0.809], ["O", 0.3679, 0.2512, 0.2916], ["La", 0.5733, 0.8665, 0.5715], ["O", 0.6597, 0.5625, 0.8791], ["O", 0.8737, 0.188, 0.4077], ["O", 0.1727, 0.0159, 0.23], ["O", 0.541, 0.6847, 0.641], ["N", 0.6596, 0.7363, 0.7718], ["O", 0.7033, 0.6322, 0.4696], ["La", 0.6728, 0.1687, 0.3687], ["O", 0.8518, 0.3326, 0.6565], ["O", 0.3648, 0.4864, 0.8468], ["O", 0.5291, 0.2727, 0.6825], ["La", 0.2891, 0.5319, 0.6304], ["La", 0.4898, 0.6102, 0.4154], ["O", 0.2224, 0.841, 0.31], ["La", 0.8961, 0.957, 0.7811], ["O", 0.0215, 0.509, 0.7787], ["O", 0.8097, 0.3225, 0.8607], ["La", 0.886, 0.4005, 0.2581], ["O", 0.982, 0.2077, 0.777], ["O", 0.9822, 0.4966, 0.4719], ["La", 0.4805, 0.3604, 0.8399], ["O", 0.2889, 0.395, 0.4441], ["O", 0.9101, 0.9602, 0.2833], ["O", 0.0784, 0.6349, 0.2317], ["O", 0.6409, 0.0666, 0.777], ["O", 0.3046, 0.6281, 0.7178], ["O", 0.1083, 0.4316, 0.2955], ["O", 0.6464, 0.1728, 0.2737], ["O", 0.4542, 0.8711, 0.2334], ["La", 0.9429, 0.544, 0.5979], ["La", 0.802, 0.5275, 0.414], ["La", 0.2856, 0.2105, 0.6613], ["La", 0.2281, 0.6148, 0.498], ["O", 0.3906, 0.1321, 0.5717], ["La", 0.3277, 0.2371, 0.3852], ["H", 0.109, 0.6704, 0.196], ["H", 0.1451, 0.9867, 0.1934], ["H", 0.4272, 0.8492, 0.1963], ["H", 0.3474, 0.4947, 0.1938], ["H", 0.3785, 0.7549, 0.912], ["H", 0.8413, 0.9854, 0.8962], ["H", 0.8969, 0.3426, 0.8774], ["H", 0.1215, 0.5804, 0.8924]]}, "definitions": "The barrier for holes is the channel's valence edge less the insulator's, and that for electrons is the insulator's conduction edge less the channel's. By our own rule, the glass's valence edge passes over one filled level for every 20 anions, which in oxides usually puts it 0.2 to 0.7 eV under the highest, and with nitrogen can put it further. Its conduction edge passes over up to as many empty levels that are spread over fewer than ten atoms.", "notes_on_the_results": {"why_null": "Most of this design's stacks have no gap, so charge can cross their interfaces and pin the line-up. The mean barriers are left null, as are those of each stack with no gap."}, "run_times": ["r²SCAN and HSE06 on the channel in our DFT code, 2 runs (3 to 12 atoms): 8 to 30 s each on 16 vCPUs (AMD EPYC, Intel Xeon).", "melt, quench and vibrations of the glass with PET-MAD, 6 runs (90 atoms): 1,530 to 3,086 s each on 4 vCPUs (AMD EPYC).", "r²SCAN relaxation of the glass in our DFT code, 6 runs (90 atoms): 169 to 448 s each on 16 vCPUs (AMD EPYC, Intel Xeon).", "levels of the glass in our DFT code, once with HSE06 and twice with dielectric-dependent PBE0, 6 runs (90 atoms): 265 to 980 s each on 16 vCPUs (AMD EPYC, Intel Xeon).", "melt and quench of the film with PET-MAD, 16 runs (109 atoms): 1,573 to 3,059 s each on 4 vCPUs (AMD EPYC).", "relaxation of the sheet on the film with PET-MAD and D3, 16 runs (145 atoms): 234 to 602 s each on 4 vCPUs (AMD EPYC).", "r²SCAN+rVV10 relaxation of the stack in our DFT code, 16 runs (145 atoms): 86 to 331 s each on 16 vCPUs (AMD EPYC, Intel Xeon)."]}